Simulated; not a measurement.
{"formula": "Li6CoCl8", "space_group": "Fm-3m", "property": "lattice thermal conductivity", "of": {"temperature_K": 300}, "method": {"name": "the phonons' Boltzmann equation with three-phonon, four-phonon and isotope scattering but none by spins, and wave-like tunnelling between branches, on forces from r²SCAN+U", "program": "The DFT code, phono3py 4.13 and FourPhonon 1.3, with our own scripts for the force constants", "known_error": "In our tests near 300 K, some in PBEsol, crystals that were too anharmonic for this method or had imaginary modes came out at 0.3 to 4 times the measured value."}, "notes": ["An element's sites are numbered in the order in which the structure lists them.", "Wavevectors q are in the reciprocal axes of the conventional cell.", "The remaining notes are on the crystal's structure and ground state.", "In our tests on five chlorides and bromides, the gap in r²SCAN with a U was up to 1.5 eV too narrow.", "r²SCAN+U can choose the wrong magnetic order, or give one to a crystal that really has none."], "caution": "Some of these results are doubtful; see the notes after them.", "structure": {"cell": {"a": 10.231}, "sites": [["Li", "24d", 0, 0.25, 0.25], ["Co", "4a", 0, 0, 0], ["Cl", "8c", 0.25, 0.25, 0.25], ["Cl", "24e", 0.2402, 0, 0]], "relaxed_in": "r²SCAN+U (U = 2.3 eV on Co)", "starting_structure": "a measured one from the Crystallography Open Database"}, "values": {"conductivity_W_per_m_K": null}, "ground_state": {"method": "r²SCAN+U", "program": "dft", "energy_above_hull_meV_per_atom": 0, "magnetic_order": "antiferromagnetic"}, "notes_on_the_results": {"notes": ["The conductivity isn't settled, since at 300 K the calculated widths of its phonons are on average 13.8% of their frequencies, and we trust this perturbation theory only up to 8%. Without four-phonon scattering, whose calculated rates are unsure once they are so high, the mean width would be 6.6%. The fitted force constants give no imaginary phonon.", "The solution itself came to 1.26 W/(m K), as a mean over directions. That and the figures below may be far off, and count as no values. In our tests, crystals that were too anharmonic mostly came out at 0.4 to 0.9 times their measured conductivities, but CuI at 4 times. The force constants were fitted to the forces in 20 randomly displaced supercells, with Born charges found by perturbation theory with PBEsol+U, on the crystal as relaxed in that, with a U of 3.32 eV on Co.", "The forces are those of the antiferromagnetic state that was calculated, at 0 K. Its spins or orbitals then have less symmetry than the crystal, so the fit averages the force constants over their domains, and misses the harmonic forces by 3.6%. Heat that the spins carry is left out, and so is their scattering of phonons. That scattering would lower the lattice's part, above all where the spins are disordered. In our test at 300 K, MnF₂, MnO and MnTe, and NiO and Fe₂O₃ with a U, came out at 0.7 to 1.4 times their measured conductivities, but Cr₂O₃ at 3.4 times.", "The heat capacity is 2.15 MJ/(m³ K). In displacements as large as classical thermal motion's, the cubic forces are 24% of the harmonic ones. The strongest bonds set that figure, which says little of a loosely held atom. Over all the modes, most of which carry little heat, the phonons' widths are on average 13.8% of their frequencies, and would be 6.6% without four-phonon scattering. Four-phonon collisions make 13% of the scattering of those that carry the heat.", "Half of the heat is carried by phonons below 55 cm⁻¹, and nine tenths below 158, in a spectrum that reaches 402. Half is carried by free paths of over 7.6 nm, in modes that hold 0.87% of the heat capacity. Half is carried by phonons that are faster than 2.8 km/s, and half by those that live longer than 2.7 ps. These medians follow whichever modes still carry the heat, so more scattering can raise them.", "By frequency, in steps of 50 cm⁻¹ from zero, the shares of the heat are 45, 33, 10, 5, 1 and 3%, with 2% above 300. By branch, counted from the lowest at each wavevector, the first 6 carry 17, 31, 28, 1, 1 and 1%, and the other 39 together 20%.", "These are the 8 modes with the largest shares of the heat on this mesh of 729 wavevectors, each with its number of equivalent wavevectors, its frequency, speed and lifetime, and their joint share: branch 3 at q = (1/9, 1/9, 1/9), ×8, 32 cm⁻¹, 4.9 km/s, 11 ps, 9.4%; branch 2 at q = (2/9, 2/9, 0), ×12, 32 cm⁻¹, 3.0 km/s, 11 ps, 4.1%; branch 3 at q = (1/3, 1/9, 1/9), ×24, 56 cm⁻¹, 4.2 km/s, 2.8 ps, 3.7%; branch 1 at q = (2/9, 0, 0), ×6, 22 cm⁻¹, 3.0 km/s, 17 ps, 3.7%; branch 2 at q = (2/9, 0, 0), ×6, 22 cm⁻¹, 3.0 km/s, 17 ps, 3.7%; branch 3 at q = (2/9, 2/9, 0), ×12, 49 cm⁻¹, 4.4 km/s, 4.2 ps, 3.3%; branch 2 at q = (4/9, 2/9, 0), ×24, 49 cm⁻¹, 2.8 km/s, 6.6 ps, 3.3%; branch 2 at q = (1/3, 1/9, 1/9), ×24, 35 cm⁻¹, 2.8 km/s, 4.8 ps, 2.7%. The modes nearest Γ also stand for the longer waves that the mesh misses, so their shares, and those of the lowest frequencies, depend on the mesh.", "It would be 14% higher without four-phonon scattering, 1% higher with one isotope of each element, and the same by relaxation times, which treat every collision as resisting the flow. Tunnelling between modes gives 30% of it, or 0.38 W/(m K), which is left out of the shares of the heat above. Our own correction for the longest sound waves, which phono3py's mesh samples poorly, gives 8% of the conductivity. In grains of 100 nm, whose walls scatter every phonon, it is 1.14 W/(m K), or 90% as much. That includes 0.38 W/(m K) of tunnelling, which was calculated again with the walls' scattering added to the modes' widths. Of the heat in those grains, tunnelling aside, half is carried below 61 cm⁻¹ and nine tenths below 174, and the lowest three branches carry 73%. Tunnelling isn't calculated again for the mean values without four-phonon scattering and with one isotope of each element, but is held at 0.38 W/(m K).", "By the fitted force constants, the lowest optical mode at Γ is 114 cm⁻¹, with 49% of its kinetic energy on Cl (30% on Cl1 and 19% on Cl2), 39% on Co and 12% on Li; and the lowest mode of the waves that double the cell, at L, is 61 cm⁻¹, moving the atoms mostly across the wavevector, with 69% of its kinetic energy on Cl (57% on Cl2 and 12% on Cl1) and 26% on Co. A mode can be low because its atoms are heavy, so these shares needn't show which atom is held most loosely.", "At 300 K its phonons are strongly damped. Heat then also shifts their frequencies, which is left out, and can change the value by a third or more.", "A separate calculation of its harmonic spectrum, by frozen waves, found no imaginary mode at its own wavevectors.", "The remaining notes are on the crystal's structure and ground state.", "The spins lie 7.2 Å or more apart and hardly couple, so they would be paramagnetic at all but the lowest temperatures."]}, "run_times": {"this_property": ["Drawing of randomly displaced supercells: 1 s on 4 vCPUs (AMD EPYC).", "r²SCAN+U single point, 24 runs (spin-polarised): from 23 s (90 atoms, 2 k-points) to 2.5 min (150 atoms, 6 k-points) on 16 vCPUs (AMD EPYC), summing to 24 min.", "PBEsol+U single point, 2 runs (30 atoms, 24 k-points, spin-polarised): 19 to 20 s each on 4 vCPUs (AMD EPYC).", "PBEsol+U search for the lowest filling of the orbitals (30 atoms, 4 k-points, spin-polarised, light settings): 78 s on 4 vCPUs (AMD EPYC).", "PBEsol+U relaxation, 2 runs (30 atoms, spin-polarised): 17 s (24 k-points, 6 steps) and 22 s (72 k-points, 2 steps) on 16 vCPUs (AMD EPYC).", "PBEsol+U single point with band energies, 2 runs (30 atoms, 72 k-points, spin-polarised): 15 s (bands at 5 k-points) and 29 s (bands at 53 k-points) on 16 vCPUs (AMD EPYC).", "PBEsol+U DFPT permittivity and Born charges with their ground state (30 atoms, 36 k-points, further k-points of its own for the field's response, spin-polarised): 2.3 min on 16 vCPUs (AMD EPYC).", "phono3py and FourPhonon, phonon Boltzmann transport with three-phonon scattering and randomly sampled four-phonon processes, after a fit of force constants to given forces (15 atoms, 729 three-phonon q-points): 2.1 min on 16 vCPUs (AMD EPYC).", "Together these used 8.2 vCPU-hours."]}}